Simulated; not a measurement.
{"formula": "Rb2TiSi3O9", "space_group": "P6_3/m", "property": "band gap", "method": {"name": "HSE06, without phonons or spin–orbit coupling, but for the values that name the coupling", "program": "dft"}, "values": {"band_gap_eV": 5.1, "gap_type": "direct", "valence_top_at": "M", "conduction_bottom_at": "M", "least_direct_gap_eV": 5.1, "band_gap_with_spin_orbit_eV": 5.1}, "structure": {"cell": {"a": 6.905, "c": 9.99}, "sites": [["Rb", "4f", "1/3", "2/3", 0.0586], ["Ti", "2b", 0, 0, 0], ["Si", "6h", 0.3783, 0.1371, 0.25], ["O", "6h", 0.4962, 0.4117, 0.25], ["O", "12i", 0.0344, 0.788, 0.613]], "relaxed_in": "r²SCAN", "starting_structure": "a measured one from the Crystallography Open Database"}, "ground_state": {"method": "r²SCAN", "program": "dft", "energy_above_hull_meV_per_atom": 0, "band_gap_eV": 3.77, "magnetic_order": "none"}, "notes_on_the_results": {"notes": ["Spin–orbit coupling doesn't change the gap in r²SCAN on this structure, and so is taken not to change HSE06's."], "on_the_method": {"known_error": "In our tests on 35 oxides of early transition metals to which it gave over 4 eV, HSE06's gap was always wider than the measured one, mostly an edge of absorption, by 1.0 eV on average."}}, "run_times": {"this_property": ["HSE06 single point with band energies (30 atoms, 18 k-points, bands at 2 k-points): 25 s on 16 vCPUs (AMD EPYC).", "r²SCAN+SOC single point with band energies (30 atoms, 48 k-points, with a search for the band edges over many further k-points): 21 s on 16 vCPUs (AMD EPYC).", "Together these used 12 vCPU-minutes.", "Of these, the runs added for a study of the band edges with spin–orbit coupling (methods run: r²SCAN+SOC) used 5.6 vCPU-minutes.", "A calculation may also rest on runs that weren't added for it."]}}